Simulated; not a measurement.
{"series": "Hf0.5Zr0.5O2 with n uncompensated anion vacancies, in a cell of 32 formula units, as a (111) film at +2% strain", "what_changes": "the number n", "about": "These values are gathered from the members' own records, and the series may have further members that aren't given here. A pair of members is compared in the methods that have both. The methods disagree on it if two put it in opposite orders, each by more than any stated margin, and it's otherwise too close to tell if one is within that margin. Signs are counted likewise. A percentage is null where the mean size is within the margin. Agreement between methods doesn't show that they're right.", "quantities": [{"quantity": "the monoclinic (P2₁/c) phase's energy over that of the polar phase in the film's named orientation, in meV per formula unit"}, {"quantity": "the tetragonal (P4₂/nmc) phase's energy over that of the polar phase in the film's named orientation, in meV per formula unit"}, {"quantity": "the best-oriented polar phase's energy over that of the polar phase in the film's named orientation, in meV per formula unit"}, {"quantity": "the polar phase's gap, in eV", "methods_and_checks": ["DFT, from structures that the learned potential PET-MAD proposed. Each semilocal functional has its own relaxations, and any other method is a single point on those of r²SCAN+rVV10. A film is a bulk cell, strained from its own composition's stress-free polar phase. The gap counts a defect's level. The nearest checks against measurements follow. The HSE06 gap, against a film of Hf0.5Zr0.5O2: 6% too high on 1 value (mark 10%). This met our marks."], "agreement": {"margin": 0.03, "all methods": {"on_each_pair's_order": {"agree": 3, "disagree": 0}}}}, {"quantity": "the barrier to uniform reversal by the tetragonal structure, in meV per formula unit"}, {"quantity": "the barrier to uniform reversal across the cation planes, in meV per formula unit"}, {"quantity": "the barrier on the lowest free path found, in meV per formula unit"}, {"quantity": "the polarisation that reverses by the tetragonal structure, in μC/cm²", "methods_and_checks": ["DFT, from structures that the learned potential PET-MAD proposed. Each semilocal functional has its own relaxations, and any other method is a single point on those of r²SCAN+rVV10. A film is a bulk cell, strained from its own composition's stress-free polar phase. The nearest checks against measurements follow, for r²SCAN+rVV10. The polarisation by the tetragonal route, against spontaneous ones inferred from Y-doped HfO2 films: 12% off on 3 values (mark 20%). This met our marks. That polarisation, against √3 times the remanent one of (111) HfO2 films with Ce, Y or Zr: 2.1 times as large on 5 values (mark 20%); the changes are 46% off; 2 of 2 go the right way. This missed our marks. A remanent value counts only the part of a film that is polar and switches."], "agreement": {"margin": 0.3, "all methods": {"on_each_pair's_order": {"agree": 3, "disagree": 0}}}}, {"quantity": "the polarisation that reverses across the cation planes, in μC/cm²", "methods_and_checks": ["DFT, from structures that the learned potential PET-MAD proposed. Each semilocal functional has its own relaxations, and any other method is a single point on those of r²SCAN+rVV10. A film is a bulk cell, strained from its own composition's stress-free polar phase. The nearest checks against measurements follow, for r²SCAN+rVV10. The polarisation by the tetragonal route, against spontaneous ones inferred from Y-doped HfO2 films: 12% off on 3 values (mark 20%). This met our marks. That polarisation, against √3 times the remanent one of (111) HfO2 films with Ce, Y or Zr: 2.1 times as large on 5 values (mark 20%); the changes are 46% off; 2 of 2 go the right way. This missed our marks. A remanent value counts only the part of a film that is polar and switches."], "agreement": {"margin": 0.3, "all methods": {"on_each_pair's_order": {"agree": 3, "disagree": 0}}}}]}